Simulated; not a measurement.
{"fragment": "Al(CH3CH(CH2)CH3)2(CH3CH(CH3)O)", "formula": "AlC11H25O", "abbreviations": {"CH3CH(CH2)CH3": "isobutyl, C4H9"}, "face": "γ-TiAl(110)", "about": "Part of a network of reactions for the thermal atomic layer deposition of TiAl on itself. The slab was cut from the crystal at rev-vdW-DF2's lattice (a = 2.808, c = 4.064 Å), and is 8.4 Å thick, with its lowest 57% of atoms held and Al outermost. Its indices are those of the usual four-atom cell, whose a is √2 times that one. In rev-vdW-DF2 it had the lowest surface energy, by only 1 to 3%, of 8 endings of 5 low-index faces that aren't polar, each in its smallest cell, at chemical potentials midway between those of the film's equilibria with its two neighbouring solids. In rev-vdW-DF2's tests of this slab with Cl, CO and an adatom, a finer k-mesh than the energies' moved an energy of adsorption by up to 0.02 eV (1.3%), a wider cell (where the site was the same) by 0.02 eV (1.4%), and more held layers by 0.09 eV (6.0%), where the percentages are of those energies' mean size. The film is taken to be this form of the crystal, though it may grow in another, or be amorphous. The clean slab has no moment in rev-vdW-DF2, but r²SCAN+rVV10 has a magnetic state that is 5 meV an atom lower, which isn't used.", "method": "Plane-wave PAW DFT. rev-vdW-DF2 made the structures and vibrations, from starts that learned potentials proposed, and r²SCAN+rVV10, optB88-vdW and RPBE are single points on those structures. optB88-vdW is close kin to rev-vdW-DF2, so their agreement shows little, and RPBE has no dispersion, so it binds large fragments too weakly. A star marks what is adsorbed. Each fragment is alone in its cell on a clean face, where a film that grows is crowded and rough. Energies are electronic, with no zero-point energy unless they say so. The slab is Al64Ti48, with its lowest 64 atoms held, in a cell of 1.83 nm² by 27.5 Å, with a dipole correction. Its k-mesh is 2×2 shifted for structures and 2×2 shifted for energies, which are extrapolated from a Gaussian smearing of 0.2 eV. Each energy had a search for lower electronic states. rev-vdW-DF2's also tested for a magnet, and the other methods have spin only where it found one. Free molecules and solids were relaxed in rev-vdW-DF2 too, in cells and meshes of their own, and each method has one cutoff for them and the slab. Atoms count as bonded within 1.22 times the sum of their covalent radii plus 0.1 Å, and hollows of different stacking aren't told apart. Wavenumbers are with the slab held still, so by the reduced mass the stretch of a bond to one of its atoms is too low, by up to about half where that atom is much the lighter.", "search": "The learned potential PET-MAD relaxed 112 starts, which were made by docking it at random sites. It then tried 96 changes to the lowest. Another learned potential relaxed 144 more starts. DFT relaxed 4 of the proposed structures.", "known_errors": ["Against 9 binding energies of H, O and small molecules on Ru, Rh and Ir, derived from measurements, the mean absolute error was 0.33 eV (29% of the mean size) in rev-vdW-DF2, 0.49 (43%) in r²SCAN+rVV10, 0.33 (29%) in optB88-vdW and 0.29 (25%) in RPBE. In rev-vdW-DF2, all of them were too strong. RPBE's error is mostly that of NH₃ and two alkanes, which it binds too weakly or not at all. In rev-vdW-DF2, 7 differences between them of over 0.2 eV (0.61 on average) were 25% off, and 100% had the right sign. So rev-vdW-DF2 missed our pass mark (0.2 eV and 25%, with differences under 50% off and 85% right in sign). Trends between faces are barely tested. No measured case had a halogen, a precursor or a large ligand, or was on Mo or a compound.", "In all 26 whole reactions that were checked against tabulated enthalpies (of metal halides, carbonyls and RuO₄), all four methods put the way from the gaseous precursor to the film too far uphill, by a mean 1.6 to 1.9 eV a molecule (47% to 57% of the mean size). Their spread doesn't show this error, and how it's shared among the steps is unknown.", "A random 75 early fragments were searched again, about three times as hard and from another seed. In rev-vdW-DF2 that found a state over 0.1 eV lower (3% of a mean formation energy) in 6 of them, by at most 0.8 eV. The larger ones among them had had about 50 to 65 starts on PET-MAD, where later ones have 112."], "first_starts_that_became_something_else_on_PET-MAD": {"Al(CH3CH(CH2)CH3)(CH3CH(CH3)O)* + CH3CH(CH2)CH3*": 16}, "adsorption_energy_eV": {"reaction": "Al(CH3CH(CH2)CH3)2(CH3CH(CH3)O)(g) → Al(CH3CH(CH2)CH3)2(CH3CH(CH3)O)*", "rev-vdW-DF2": -2.06, "r²SCAN+rVV10": -2.27, "optB88-vdW": -2.16, "RPBE": -0.29, "range": "1.98 eV, 117% of their mean size (0.21 eV without RPBE)", "signs": "agree"}, "formation_energy_eV": {"reaction": "Al(solid) + 11 CH4(g) + H2O(g) → Al(CH3CH(CH2)CH3)2(CH3CH(CH3)O)* + 10.5 H2(g)", "rev-vdW-DF2": 4.41, "r²SCAN+rVV10": 5.1, "optB88-vdW": 4.01, "RPBE": 8.07, "range": "4.06 eV, 75% of their mean size (1.09 eV without RPBE)", "signs": "agree"}, "desorption": {"about": "Whole, by detailed balance with an ideal gas, assuming that every collision sticks with no barrier, on 15 sites a nm². It may react sooner. The adsorbate's atoms vibrate harmonically on a rigid slab, with imaginary modes and those under 50 cm⁻¹ raised to that, which understates the entropy of what is loosely bound.", "°C": [200, 300, 400], "rev-vdW-DF2_zero_point_change_on_adsorbing_eV": 0.0, "free_energy_of_adsorption_at_10_Pa_eV": {"rev-vdW-DF2": [-0.49, -0.17, 0.15], "r²SCAN+rVV10": [-0.7, -0.38, -0.06], "optB88-vdW": [-0.59, -0.27, 0.05]}, "log10_rate_constant_per_s": {"rev-vdW-DF2": [-1.5, 2.2, 4.8], "r²SCAN+rVV10": [-3.7, 0.4, 3.2], "optB88-vdW": [-2.5, 1.4, 4.0], "range": [2.2, 1.8, 1.6]}, "unbound_at_this_structure_or_too_weakly_bound_for_a_rate_in": ["RPBE"]}, "in_rev-vdW-DF2": {"bonded": "Al to 3 Al and 1 Ti; C to 1 Al; O to 1 Al", "bonds_to_the_slab_Å": {"Al1–Al(s)": [2.67, 2.87, 3.09], "Al1–Ti(s)": [2.95], "C15–Al(s)": [2.31], "O38–Al(s)": [1.89]}, "own_bonds_Å": {"Al1–C2": 2.01, "C2–C5": 1.53, "C5–C7": 1.53, "C5–C11": 1.53, "Al1–C15": 2.18, "C15–C18": 1.55, "C18–C20": 1.53, "C18–C24": 1.53, "C28–C32": 1.52, "C32–C34": 1.52, "Al1–O38": 1.9, "C32–O38": 1.47}, "bader_charge_e": -0.94, "bader_charges_e": {"Al1": 1.67, "C2": -0.64, "C5": 0.07, "C7": 0.02, "C11": 0.01, "C15": -0.82, "C18": 0.09, "C20": 0.01, "C24": 0.02, "C28": 0.02, "C32": 0.46, "C34": 0.01, "O38": -1.45}, "work_function_eV": {"clean": 4.27, "with_it": 3.88}, "d_band_centre_of_the_bonded_atoms_when_clean_eV": 1.13, "largest_move_of_a_slab_atom_Å": 0.21, "wavenumbers_cm-1": "38 44 52 54 64 72 78 90 94 106 110 119 138 161 184 194 218 221 244 244 252 268 274 306 331 346 366 380 392 398 407 415 427 502 556 571 603 635 799 802 808 891 896 898 901 911 922 929 939 943 995 1006 1050 1055 1086 1119 1146 1147 1155 1158 1171 1189 1202 1293 1297 1303 1309 1314 1331 1341 1342 1348 1358 1361 1363 1367 1383 1422 1424 1424 1433 1433 1436 1439 1444 1446 1447 1450 1456 2797 2824 2854 2898 2899 2904 2911 2916 2924 2930 2931 2935 2945 2960 2966 2977 2981 2983 2987 2990 2996 2999 3004 3018 3031", "poses_and_their_eV_above_it_on_the_structures_mesh": [["Al to 3 Al and 1 Ti; C to 1 Al; O to 1 Al", 0.0], ["Al to 3 Al and 1 Ti; C to 1 Al; O to 1 Al", 0.04]], "structure_Å": "Al1 0.00 0.00 1.69; C2 -0.97 1.09 3.06; H3 -0.47 2.08 3.00; H4 -0.70 0.70 4.07; C5 -2.49 1.34 3.04; H6 -2.78 1.60 2.00; C7 -2.88 2.54 3.92; H8 -3.96 2.74 3.86; H9 -2.62 2.35 4.97; H10 -2.35 3.45 3.60; C11 -3.29 0.10 3.45; H12 -3.00 -0.23 4.47; H13 -3.13 -0.75 2.77; H14 -4.37 0.31 3.46; C15 -0.25 -2.01 2.49; H16 -1.25 -1.73 2.88; H17 -0.46 -3.04 2.12; C18 0.74 -2.19 3.66; H19 1.02 -1.19 4.05; C20 2.01 -2.90 3.23; H21 2.73 -2.99 4.07; H22 1.78 -3.93 2.89; H23 2.52 -2.37 2.41; C24 0.06 -2.94 4.81; H25 -0.84 -2.42 5.16; H26 -0.24 -3.95 4.48; H27 0.74 -3.06 5.67; C28 3.72 0.47 3.45; H29 4.43 0.81 2.68; H30 3.66 -0.62 3.42; H31 4.12 0.77 4.43; C32 2.36 1.11 3.23; H33 1.67 0.80 4.03; C34 2.44 2.63 3.22; H35 2.82 2.99 4.18; H36 1.45 3.09 3.04; H37 3.12 2.97 2.42; O38 1.78 0.61 1.98; Ti(s) -0.14 0.25 -1.25; Al(s) -2.50 -0.57 -0.05; Al(s) -0.16 -2.21 0.19; Al(s) 2.22 1.06 0.20"}, "doubts": ["Some of these results are doubtful; see the notes after them."], "notes_on_the_results": {"doubts": ["In DFT 2 of its 4 starts didn't stay whole, and the lowest of those became Al(CH3CH(CH2)CH3)(CH3CH(CH3)O)* + CH3CH(CH2)CH3*, so this minimum may be a high and short-lived one, whose energy is no guide to how strongly the face binds it."]}, "run_times": ["a search for a fragment's poses with the learned potential PET-MAD (150 atoms): 1,831 s on 16 vCPUs (AMD EPYC).", "relaxations with a learned potential, and not DFT (150 atoms): 37 s on one shared H100.", "rev-vdW-DF2 relaxation of a slab, 5 runs (112 to 150 atoms): 58 to 951 s each on 16 vCPUs (AMD EPYC, Intel Xeon).", "rev-vdW-DF2 single point on a slab, with a search for lower electronic states, 3 runs (112 to 150 atoms): 32 to 644 s each on 16 vCPUs (AMD EPYC).", "r²SCAN+rVV10 single point on a slab, with a search for lower electronic states, 2 runs (112 to 150 atoms): 96 to 243 s each on 16 vCPUs (AMD EPYC).", "optB88-vdW single point on a slab, with a search for lower electronic states, 2 runs (112 to 150 atoms): 53 to 56 s each on 16 vCPUs (AMD EPYC).", "RPBE single point on a slab, with a search for lower electronic states, 2 runs (112 to 150 atoms): 35 to 207 s each on 16 vCPUs (AMD EPYC, Intel Xeon).", "rev-vdW-DF2 force constants of an adsorbate by finite differences in the DFT code, 7 runs (150 atoms): 877 to 2,868 s each on 16 vCPUs (AMD EPYC, Intel Xeon)."]}